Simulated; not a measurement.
{"formula": "Ta4MoAs4", "space_group": "I4/m", "property": "orbital make-up of the electronic states", "method": {"name": "r²SCAN, with Löwdin's projections of the states", "program": "our DFT code", "known_error": "In our tests on 61 crystals, our DFT code and VASP agreed within 0.05 eV on a centre and 1 point on a share nine times in ten, but another choice of orbitals often changes a share by 10 to 60% of itself, and typically moves a centre by 0.1 eV, or by 0.3 for an early metal's d and 0.7 for a metal's p."}, "notes": ["Our DFT code projects the states on free atoms' orbitals, made orthogonal by Löwdin's method, and our own script averages over energy, so counts and shares are approximate.", "A shell's centre is the mean energy of the middle 80% of its filled states, over all its element's atoms, and its marks are the means around their 10% and 90% points. Its count includes its share of the bonds, so a formally empty shell has one too.", "Energies are from the Fermi level, and states are counted down to −17 eV. A shell may have gaps between its marks, so its centre is a mean and needn't be a level. Weight in a distant band can pull a mark far out, and the centre too.", "Densities of states are of both spins, and are converged to about 5%, except beside narrow peaks and in dips. Those at the Fermi level are averaged over about 0.1 eV, so beside a steep edge they take in its tail.", "The rest of the states lies in shells that aren't named, such as most elements' outer s, or in no orbital, as between the atoms. Most metals' empty p shells aren't projected on, so their neighbours' counts and shares take in part of that weight.", "These states are calculated without spin–orbit coupling, which would split Ta 5d."], "structure": {"cell": {"a": 9.749, "c": 3.455}, "sites": [["Ta", "8h", 0.3074, 0.3737, 0], ["Mo", "2a", 0, 0, 0], ["As", "8h", 0.0542, 0.2829, 0]], "relaxed_in": "r²SCAN", "starting_structure": "a calculated one, made by putting other elements into a structure from the Materials Project or the Crystallography Open Database and relaxing it with the learned potential PET-OMat"}, "values": {"filled_shells": {"Ta 5d": {"electrons_per_atom": 4.1, "centre_eV": -2.87, "lower_mark_eV": -7.3, "upper_mark_eV": -0.7}, "Mo 4d": {"electrons_per_atom": 5.3, "centre_eV": -2.84, "lower_mark_eV": -5.4, "upper_mark_eV": -1.2}, "As 4s": {"electrons_per_atom": 1.6, "centre_eV": -11.66, "lower_mark_eV": -12.8, "upper_mark_eV": -6.5}, "As 4p": {"electrons_per_atom": 3.5, "centre_eV": -3.93, "lower_mark_eV": -6.2, "upper_mark_eV": -1.7}}, "states_at_the_fermi_level_per_eV_per_atom": 0.3, "mean_states_per_eV_per_atom_in_ranges_from_the_fermi_level": {"−1.5 to 0 eV": 0.49, "−0.3 to 0 eV": 0.37, "0 to 0.3 eV": 0.29, "0 to 1.5 eV": 0.44}, "shares_at_the_fermi_level_percent": {"Ta 5d": 70, "As 4p": 14, "Mo 4d": 11, "As 4s": 1, "the rest": 5}, "states_at_the_fermi_level_per_eV_per_atom_of_its_element": {"Ta 5d": 0.48, "Mo 4d": 0.29, "As 4s": 0.006, "As 4p": 0.092}}, "ground_state": {"method": "r²SCAN", "program": "our DFT code", "energy_above_hull_meV_per_atom": 0, "magnetic_order": "none"}, "notes_on_the_results": {"notes": ["Within 1.5 eV of the Fermi level the density of states, per eV and atom and averaged over about 0.1 eV, is highest (0.76) at the lower end of that range. Within 1.5 eV of the Fermi level it is lowest (0.26) at +0.10 eV."]}, "run_times": {"this_property": ["Our DFT code, r²SCAN single point with density of states (9 atoms, 11×11×11 k-mesh, 20×20×20 k-mesh for the density of states): 76 s on 16 vCPUs (AMD EPYC)."]}}